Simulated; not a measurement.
{"formula": "Rh2Pt6Cu", "space_group": "C2/m", "property": "orbital make-up of the electronic states", "method": {"name": "r²SCAN, with Löwdin's projections of the states", "program": "our DFT code", "known_error": "In our tests on 61 crystals, our DFT code and VASP agreed within 0.05 eV on a centre and 1 point on a share nine times in ten, but another choice of orbitals often changes a share by 10 to 60% of itself, and typically moves a centre by 0.1 eV, or by 0.3 for an early metal's d and 0.7 for a metal's p."}, "notes": ["Our DFT code projects the states on free atoms' orbitals, made orthogonal by Löwdin's method, and our own script averages over energy, so counts and shares are approximate.", "A shell's centre is the mean energy of the middle 80% of its filled states, over all its element's atoms, and its marks are the means around their 10% and 90% points. Its count includes its share of the bonds, so a formally empty shell has one too.", "Energies are from the Fermi level, and states are counted down to −12 eV. A shell may have gaps between its marks, so its centre is a mean and needn't be a level. Weight in a distant band can pull a mark far out, and the centre too.", "Densities of states are of both spins, and are converged to about 5%, except beside narrow peaks and in dips. Those at the Fermi level are averaged over about 0.1 eV, so beside a steep edge they take in its tail.", "The rest of the states lies in shells that aren't named, such as most elements' outer s, or in no orbital, as between the atoms. Most metals' empty p shells aren't projected on, so their neighbours' counts and shares take in part of that weight.", "These states are calculated without spin–orbit coupling, which would split Pt 5d.", "The remaining notes are on the crystal's structure and ground state.", "The magnetic orders were compared without spin–orbit coupling, which is strong on Rh, and can change which is lowest.", "r²SCAN can give a metal moments that are too large, or that the real one lacks, and can choose the wrong order."], "values": {"filled_shells": {"Rh 4d": {"electrons_per_atom": 8.2, "centre_eV": -2.72, "lower_mark_eV": -5.7, "upper_mark_eV": -0.4}, "Pt 5d": {"electrons_per_atom": 8.9, "centre_eV": -3.54, "lower_mark_eV": -6.1, "upper_mark_eV": -0.8}, "Cu 3d": {"electrons_per_atom": 9.7, "centre_eV": -2.41, "lower_mark_eV": -4.2, "upper_mark_eV": -1.0}}, "states_at_the_fermi_level_per_eV_per_atom": 1.15, "mean_states_per_eV_per_atom_in_ranges_from_the_fermi_level": {"−1.5 to 0 eV": 1.32, "−0.3 to 0 eV": 1.38, "0 to 0.3 eV": 1.08, "0 to 1.5 eV": 0.62}, "shares_at_the_fermi_level_percent": {"Pt 5d": 59, "Rh 4d": 33, "Cu 3d": 3, "the rest": 5}, "states_at_the_fermi_level_per_eV_per_atom_of_its_element": {"Rh 4d": 1.69, "Pt 5d": 1.02, "Cu 3d": 0.36}}, "structure": {"cell": {"a": 8.688, "b": 3.869, "c": 8.262, "beta": 108.49}, "sites": [["Rh", "4i", 0.3351, 0, 0.7805], ["Pt", "4i", 0.0021, 0, 0.6764], ["Pt", "4i", 0.332, 0, 0.1053], ["Pt", "4i", 0.3332, 0, 0.4444], ["Cu", "2a", 0, 0, 0]], "relaxed_in": "r²SCAN", "starting_structure": "a calculated one from the Alexandria database"}, "ground_state": {"method": "r²SCAN", "program": "our DFT code", "energy_above_hull_meV_per_atom": 31, "magnetic_order": "ferromagnetic"}, "notes_on_the_results": {"notes": ["Within 1.5 eV of the Fermi level the density of states, per eV and atom and averaged over about 0.1 eV, is highest (1.44) at −0.20 eV. Within 1.5 eV of the Fermi level it is lowest (0.27) at +1.20 eV."]}, "run_times": {"this_property": ["Our DFT code, r²SCAN single point with density of states (9 atoms, 10×10×10 k-mesh, 19×19×19 k-mesh for the density of states, spin-polarised): 3.9 min on 16 vCPUs (AMD EPYC)."]}}